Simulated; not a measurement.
{"formula": "YSeS", "space_group": "I4/mmm", "property": "relaxed structure and formation energy", "method": {"name": "r²SCAN", "program": "dft", "known_error": "On compounds other than oxides and halides in our tests, it missed measured formation enthalpies by 0.06 eV per atom and volumes by 1.6% on average. Its competing phases and elements may have used any of our builds. Put on one zero, their energies agreed within 0.13 meV per atom in nine of ten, but about one magnetic run in fifty ended in another state."}, "notes": ["A learned potential took the relaxation's first steps, and DFT finished it. No distortion of lower symmetry was looked for, except any that an order of spins or orbitals brings, so the crystal may be unstable against one.", "The hull is built from a list of measured and predicted phases of these elements, in the same method. Most of those were relaxed by a learned potential and then loosely by DFT, which in a few left the potential's cell as it was.", "In our tests the cohesive energies of 22 transition metals missed by 0.4 eV per atom on average, and a compound carries its elements' errors in proportion.", "The states at the Fermi level are averaged over about 0.1 eV.", "The formation energy is relative to hcp Y (ferromagnetic in r²SCAN, unlike the real metal; the moments lower that metal by about 40 meV per Y atom), trigonal Se and orthorhombic S₈."], "values": {"formation_energy_eV_per_atom": -1.852, "energy_above_hull_meV_per_atom": 97, "cohesive_energy_eV_per_atom": 5.05, "band_gap_eV": 0.0, "states_at_fermi_level_per_eV_per_atom": 0.15, "unenhanced_sommerfeld_coefficient_mJ_per_K2_per_mol_of_atoms": 0.36, "density_g_per_cm3": 5.17, "volume_Å3_per_atom": 21.4, "magnetic_order": "none", "dimensions_of_bonding": 3, "is_polar": false, "nearest_neighbours_Å": {"Y–S": 2.77, "Se–Se": 2.81}, "neighbours": {"Y": "5 S (1 at 2.77 and 4 at 2.89 Å) and 4 Se at 3.08 Å", "Se": "4 Se at 2.81 Å and 4 Y at 3.08 Å", "S": "5 Y (1 at 2.77 and 4 at 2.89 Å)"}, "shortest_distances_of_other_pairs_Å": {"Y–Y": 3.97}, "lowest_mixture_of_other_formulas": [{"formula": "Y2SeS2", "space_group": "Immm", "share_of_atoms": 0.833, "formation_energy_eV_per_atom": -2.339, "structure_is_by_analogy": true}, {"formula": "Se", "share_of_atoms": 0.167}], "energy_above_that_mixture_meV_per_atom": 97}, "structure": {"cell": {"a": 3.971, "c": 16.287}, "sites": [["Y", "4e", 0, 0, 0.1444], ["Se", "4c", 0, 0.5, 0], ["S", "4e", 0, 0, 0.3147]], "relaxed_in": "r²SCAN", "before_relaxation": {"source": "a calculated one from the Alexandria database", "space_group": "I4/mmm", "cell": {"a": 3.967, "c": 16.471}, "sites": [["Y", "4e", 0, 0, 0.1462], ["Se", "4c", 0, 0.5, 0], ["S", "4e", 0, 0, 0.315]]}}, "notes_on_the_results": {"notes": ["Through its 4 Se and 5 S, Y shares faces with 5 Y, edges with 4 Y, and corners with 8 Y.", "Another structure of this formula, one from Alexandria in space group Immm, lies 81 meV per atom below the crystal. That structure has a formation energy of −1.934 eV per atom and 24.0 Å³ per atom, and is listed with 6 atoms in its primitive cell. On its own mesh of k-points, that structure's gap is 0.9 eV in r²SCAN (a full calculation, which looks between those k-points, may find it up to 1 eV narrower, or closed).", "No lower state came from starting with parallel spins. The first, coarse run had moments, which died in the relaxation."]}, "run_times": {"relaxation_and_ground_state": ["The learned potential PET-MAD, first guess at the structure, which DFT may not use (6 atoms): 13 s on 4 vCPUs (Intel Xeon).", "r²SCAN single point, 5 runs (6 atoms): from 5 s (243 k-points, light settings) to 12 s (243 k-points, spin-polarised, light settings) on 4 vCPUs (Intel Xeon), summing to 43 s.", "r²SCAN relaxation, 2 runs (6 atoms, 400 k-points, spin-polarised, 6 steps): 12 to 13 s each on 16 vCPUs (Intel Xeon).", "r²SCAN single point with band energies (6 atoms, 400 k-points, bands at 157 k-points): 20 s on 4 vCPUs (Intel Xeon).", "Together these used 12 vCPU-minutes."]}}